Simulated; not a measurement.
{"fragment": "CHCHCCH", "formula": "C4H3", "face": "Rh(111)", "about": "Part of a network of reactions for the thermal atomic layer deposition of Rh on itself. The slab was cut from the crystal at rev-vdW-DF2's lattice (a = 3.811 Å), and is 6.6 Å thick, with its lowest 50% of atoms held. In rev-vdW-DF2's tests of this slab with Cl, CO and an adatom, a finer k-mesh than the energies' moved an energy of adsorption by up to 0.01 eV (0.6%), a wider cell (where the site was the same) by 0.04 eV (2.1%), and more held layers by 0.06 eV (3.0%), where the percentages are of those energies' mean size. The clean slab has no moment in rev-vdW-DF2, but r²SCAN+rVV10 has a magnetic state that is 3 meV an atom lower, which isn't used.", "method": "Plane-wave PAW DFT. rev-vdW-DF2 made the structures and vibrations, from starts that learned potentials proposed, and r²SCAN+rVV10, optB88-vdW and RPBE are single points on those structures. optB88-vdW is close kin to rev-vdW-DF2, so their agreement shows little, and RPBE has no dispersion, so it binds large fragments too weakly. A star marks what is adsorbed. Each fragment is alone in its cell on a clean face, where a film that grows is crowded and rough. Energies are electronic, with no zero-point energy unless they say so. The slab is Rh64, with its lowest 32 atoms held, in a cell of 1.01 nm² by 22.5 Å, with a dipole correction. Its k-mesh is 2×2 shifted for structures and 3×3 shifted for energies, which are extrapolated from a Gaussian smearing of 0.2 eV. Each energy had a search for lower electronic states. rev-vdW-DF2's also tested for a magnet, and the other methods have spin only where it found one. Free molecules and solids were relaxed in rev-vdW-DF2 too, in cells and meshes of their own, and each method has one cutoff for them and the slab. Atoms count as bonded within 1.22 times the sum of their covalent radii plus 0.1 Å, and hollows of different stacking aren't told apart. Wavenumbers are with the slab held still, so by the reduced mass the stretch of a bond to one of its atoms is too low, by up to about half where that atom is much the lighter.", "search": "The learned potential PET-MAD relaxed 112 starts, which were made by docking it at random sites. It then tried 64 changes to the lowest. Another learned potential relaxed 144 more starts. DFT relaxed 2 of the proposed structures.", "known_errors": ["Against 9 binding energies of H, O and small molecules on Ru, Rh and Ir, derived from measurements, the mean absolute error was 0.33 eV (29% of the mean size) in rev-vdW-DF2, 0.49 (43%) in r²SCAN+rVV10, 0.33 (29%) in optB88-vdW and 0.29 (25%) in RPBE. In rev-vdW-DF2, all of them were too strong. RPBE's error is mostly that of NH₃ and two alkanes, which it binds too weakly or not at all. In rev-vdW-DF2, 7 differences between them of over 0.2 eV (0.61 on average) were 25% off, and 100% had the right sign. So rev-vdW-DF2 missed our pass mark (0.2 eV and 25%, with differences under 50% off and 85% right in sign). Trends between faces are barely tested. No measured case had a halogen, a precursor or a large ligand, or was on Mo or a compound.", "A random 75 early fragments were searched again, about three times as hard and from another seed. In rev-vdW-DF2 that found a state over 0.1 eV lower (3% of a mean formation energy) in 6 of them, by at most 0.8 eV. The larger ones among them had had about 50 to 65 starts on PET-MAD, where later ones have 112."], "first_starts_that_became_something_else_on_PET-MAD": {"cyclo[CCHCHCH]*": 2}, "formation_energy_eV": {"reaction": "4 CH4(g) → CHCHCCH* + 6.5 H2(g)", "rev-vdW-DF2": 3.82, "r²SCAN+rVV10": 4.16, "optB88-vdW": 3.95, "RPBE": 5.34, "range": "1.52 eV, 35% of their mean size (0.34 eV without RPBE)", "signs": "agree"}, "in_rev-vdW-DF2": {"bonded": "C to 2 Rh (×3); C to 1 Rh", "bonds_to_the_slab_Å": {"C1–Rh(s)": [2.06, 2.11], "C3–Rh(s)": [1.97, 2.21], "C4–Rh(s)": [2.23], "C6–Rh(s)": [2.03, 2.13]}, "own_bonds_Å": {"C1–H2": 1.1, "C1–C3": 1.4, "C3–C4": 1.45, "C4–H5": 1.1, "C4–C6": 1.43, "C6–H7": 1.1}, "bader_charge_e": -0.47, "bader_charges_e": {"C1": -0.2, "H2": 0.08, "C3": -0.2, "C4": -0.04, "H5": 0.06, "C6": -0.21, "H7": 0.05}, "work_function_eV": {"clean": 5.43, "with_it": 4.84}, "d_band_centre_of_the_bonded_atoms_when_clean_eV": -1.77, "largest_move_of_a_slab_atom_Å": 0.17, "wavenumbers_cm-1": "163 243 300 327 387 445 481 559 574 709 763 867 917 1002 1103 1181 1269 1386 2972 2990 3013", "poses_and_their_eV_above_it_on_the_structures_mesh": [["C to 2 Rh (×3); C to 1 Rh", 0.0], ["C to 2 Rh (×3); C to 1 Rh", 0.12]], "structure_Å": "C1 0.00 0.00 1.68; H2 -0.49 -0.37 2.59; C3 0.71 1.20 1.53; C4 0.84 2.50 2.14; H5 0.21 2.75 3.00; C6 1.84 3.43 1.71; H7 1.99 4.30 2.37; Rh(s) 0.44 -1.32 0.17; Rh(s) -0.94 1.00 0.07; Rh(s) 1.89 0.93 -0.03; Rh(s) 0.40 3.40 0.14; Rh(s) 3.13 3.32 0.15"}, "run_times": ["a search for a fragment's poses with the learned potential PET-MAD (71 atoms): 318 s on 16 vCPUs (AMD EPYC).", "relaxations with a learned potential, and not DFT (71 atoms): 15 s on one shared H100.", "rev-vdW-DF2 relaxation of a slab, 3 runs (64 to 71 atoms): 27 to 153 s each on 16 vCPUs (AMD EPYC, Intel Xeon).", "rev-vdW-DF2 single point on a slab, with a search for lower electronic states, 3 runs (64 to 71 atoms): 21 to 254 s each on 16 vCPUs (AMD EPYC).", "r²SCAN+rVV10 single point on a slab, with a search for lower electronic states, 2 runs (64 to 71 atoms): 103 to 213 s each on 16 vCPUs (AMD EPYC, Intel Xeon).", "optB88-vdW single point on a slab, with a search for lower electronic states, 2 runs (64 to 71 atoms): 43 to 51 s each on 16 vCPUs (AMD EPYC).", "RPBE single point on a slab, with a search for lower electronic states, 2 runs (64 to 71 atoms): 26 to 38 s each on 16 vCPUs (AMD EPYC).", "rev-vdW-DF2 force constants of an adsorbate by finite differences in the DFT code, 2 runs (71 atoms): 320 to 362 s each on 16 vCPUs (AMD EPYC, Intel Xeon)."]}